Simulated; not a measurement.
{"series": "Grain boundaries in Fe (bcc): the misorientation of the (310) twin, on other planes through [001]", "what_changes": "the plane's inclination to (310)", "about": "These values are gathered from the members' own records, and the series may have further members that aren't given here. A pair of members is compared in the methods that have both. The methods disagree on it if two put it in opposite orders, each by more than any stated margin, and it's otherwise too close to tell if one is within that margin. Signs are counted likewise. A percentage is null where the mean size is within the margin. Agreement between methods doesn't show that they're right.", "quantities": [{"quantity": "the boundary's energy, in J/m²", "methods_and_checks": ["DFT at 0 K in the DFT code, on the lowest form that a search with potentials found, but for any that was set aside. The parted faces keep the boundary's repeat, with no larger reconstruction, and may keep part of the boundary. This sort missed its lab check, of clean boundaries in metals. The median of three of our higher-energy boundaries stood for a polycrystal. The energies were measured hot, and ours are at 0 K. Works of separation are unchecked."], "members": [{"member": "0.0°, Σ5 (310)[001] symmetric tilt boundary", "note": "r²SCAN gives bulk iron a moment of 2.65 μB, where our other three methods give 2.0 to 2.2, so it's the outlier in magnetism, though it's the main method here.", "r²SCAN": 1.43, "PBEsol": 1.874, "RPBE": 1.502}, {"member": "26.6°, Σ5 (110)/(7-10)[001] asymmetric tilt boundary", "note": "r²SCAN gives bulk iron a moment of 2.65 μB, where our other three methods give 2.0 to 2.2, so it's the outlier in magnetism, though it's the main method here.", "r²SCAN": 1.471, "PBEsol": 2.032, "RPBE": 1.636}, {"member": "45.0°, Σ5 (210)[001] symmetric tilt boundary", "note": "r²SCAN gives bulk iron a moment of 2.65 μB, where our other three methods give 2.0 to 2.2, so it's the outlier in magnetism, though it's the main method here.", "r²SCAN": 1.425, "PBEsol": 1.922, "RPBE": 1.577}], "agreement": {"margin": 0.02, "PBEsol against r²SCAN": {"on_each_member's_sign": {"agree": 3, "disagree": 0}, "on_each_pair's_order": {"agree": 2, "disagree": 0, "too_close_to_tell": 1}, "mean_difference": 0.501, "mean_absolute_difference_as_percent_of_the_mean_size": 34.7, "mean_absolute_difference_in_changes_between_members_as_percent_of_their_mean_size": 254.3}, "RPBE against r²SCAN": {"on_each_member's_sign": {"agree": 3, "disagree": 0}, "on_each_pair's_order": {"agree": 2, "disagree": 0, "too_close_to_tell": 1}, "mean_difference": 0.13, "mean_absolute_difference_as_percent_of_the_mean_size": 9.0, "mean_absolute_difference_in_changes_between_members_as_percent_of_their_mean_size": 202.2}}}, {"quantity": "the work of separation, in J/m²", "methods_and_checks": ["DFT at 0 K in the DFT code, on the lowest form that a search with potentials found, but for any that was set aside. The parted faces keep the boundary's repeat, with no larger reconstruction, and may keep part of the boundary. This sort missed its lab check, of clean boundaries in metals. The median of three of our higher-energy boundaries stood for a polycrystal. The energies were measured hot, and ours are at 0 K. Works of separation are unchecked."], "members": [{"member": "0.0°, Σ5 (310)[001] symmetric tilt boundary", "note": "r²SCAN gives bulk iron a moment of 2.65 μB, where our other three methods give 2.0 to 2.2, so it's the outlier in magnetism, though it's the main method here.", "r²SCAN": 3.5, "PBEsol": 4.36, "RPBE": 2.99}, {"member": "26.6°, Σ5 (110)/(7-10)[001] asymmetric tilt boundary", "note": "r²SCAN gives bulk iron a moment of 2.65 μB, where our other three methods give 2.0 to 2.2, so it's the outlier in magnetism, though it's the main method here.", "r²SCAN": 3.48, "PBEsol": 4.07, "RPBE": 2.83}, {"member": "45.0°, Σ5 (210)[001] symmetric tilt boundary", "note": "r²SCAN gives bulk iron a moment of 2.65 μB, where our other three methods give 2.0 to 2.2, so it's the outlier in magnetism, though it's the main method here.", "r²SCAN": 3.63, "PBEsol": 4.37, "RPBE": 2.97}], "agreement": {"margin": 0.04, "PBEsol against r²SCAN": {"on_each_member's_sign": {"agree": 3, "disagree": 0}, "on_each_pair's_order": {"agree": 1, "disagree": 0, "too_close_to_tell": 2}, "mean_difference": 0.73, "mean_absolute_difference_as_percent_of_the_mean_size": 20.6, "mean_absolute_difference_in_changes_between_members_as_percent_of_their_mean_size": 180.0}, "RPBE against r²SCAN": {"on_each_member's_sign": {"agree": 3, "disagree": 0}, "on_each_pair's_order": {"agree": 1, "disagree": 0, "too_close_to_tell": 2}, "mean_difference": -0.607, "mean_absolute_difference_as_percent_of_the_mean_size": 17.2, "mean_absolute_difference_in_changes_between_members_as_percent_of_their_mean_size": 100.0}}}, {"quantity": "the excess volume, in Å³/Å²", "methods_and_checks": ["DFT at 0 K in the DFT code, on the lowest form that a search with potentials found, but for any that was set aside. The parted faces keep the boundary's repeat, with no larger reconstruction, and may keep part of the boundary. This sort missed its lab check, of clean boundaries in metals. The median of three of our higher-energy boundaries stood for a polycrystal. The energies were measured hot, and ours are at 0 K. Works of separation are unchecked."], "members": [{"member": "0.0°, Σ5 (310)[001] symmetric tilt boundary", "note": "r²SCAN gives bulk iron a moment of 2.65 μB, where our other three methods give 2.0 to 2.2, so it's the outlier in magnetism, though it's the main method here.", "r²SCAN": 0.35}, {"member": "26.6°, Σ5 (110)/(7-10)[001] asymmetric tilt boundary", "note": "r²SCAN gives bulk iron a moment of 2.65 μB, where our other three methods give 2.0 to 2.2, so it's the outlier in magnetism, though it's the main method here.", "r²SCAN": 0.32}, {"member": "45.0°, Σ5 (210)[001] symmetric tilt boundary", "note": "r²SCAN gives bulk iron a moment of 2.65 μB, where our other three methods give 2.0 to 2.2, so it's the outlier in magnetism, though it's the main method here.", "r²SCAN": 0.33}]}]}